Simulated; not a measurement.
{"formula": "SrBiS2F", "space_group": "P4/nmm", "property": "point defect", "of": {"defect": "S vacancy", "site": ["S", "2c", 0.25, 0.25, 0.81]}, "method": {"name": "HSE06 supercell at one k-point, with the atoms held where r²SCAN+rVV10 left them after a search in PBEsol, and corrected for its size", "program": "VASP 6.6.1, with our DFT code for the band gap and the permittivities, and pydefect 0.10.1 for the correction", "known_error": "Seven anion vacancies' levels were 0.5 eV from measured ones on average."}, "notes": ["A shallow level's depth isn't the hybrid's own, since the model takes its mass and permittivity from the study in r²SCAN.", "The remaining notes are on the crystal's structure and ground state.", "The ground state's two gaps alone don't show whether spin–orbit coupling has inverted the bands.", "Without spin–orbit coupling, the gap in r²SCAN+rVV10 of a compound of Pb, Bi or Po can be far wider than the real one, as it is in PbTe and Bi₂Te₃.", "With spin–orbit coupling a gap in r²SCAN+rVV10 is usually too narrow, unless the bands are inverted, so it needn't be nearer the real one than the gap without."], "caution": "Some of these results are doubtful; see the notes after them.", "structure": {"origin_choice": 2, "cell": {"a": 4.03, "c": 13.905}, "sites": [["Sr", "2c", 0.25, 0.25, 0.1031], ["Bi", "2c", 0.25, 0.25, 0.6315], ["S", "2c", 0.25, 0.25, 0.3891], ["S", "2c", 0.25, 0.25, 0.81], ["F", "2a", 0.75, 0.25, 0]], "relaxed_in": "r²SCAN+rVV10", "starting_structure": "a measured one from the Crystallography Open Database"}, "values": {"host_band_gap_eV": 1.22, "stable_charges": [2, 1, 0], "further_charges_may_be_stable": true, "transition_levels": [{"charges": "+2/+1", "above_valence_band_eV": 1.22, "below_conduction_band_eV": 0.0, "kind": "shallow donor"}, {"charges": "+1/0", "above_valence_band_eV": 1.22, "below_conduction_band_eV": 0.0, "kind": "shallow donor"}]}, "ground_state": {"method": "r²SCAN+rVV10", "program": "our DFT code", "energy_above_hull_meV_per_atom": 0, "magnetic_order": "none"}, "notes_on_the_results": {"notes": ["By its imaginary polar vibration the perfect crystal would distort at 0 K, and these numbers are for the undistorted form.", "Charges from +2 to 0 were calculated, in a supercell of 80 atoms whose images lie 11.4 Å apart. There, at one mean-value k-point, away from Γ, VASP relaxed six defect structures with PBEsol, and then, with r²SCAN+rVV10, the best at each charge that the defect held. A relaxation stops, often at its first step in the second functional, once it is predicted to gain under 4 meV more in the first or 8 meV in the second, and that gain is counted. One that runs out of steps may have up to 50 meV left. The size correction (after Kumagai and Oba) uses a static permittivity taken as 15 to over 200 by axis. In our DFT code's perturbation theory with r²SCAN a polar vibration is imaginary, at 76i cm⁻¹, so the crystal has no static permittivity of its own, and that vibration is taken as real and very soft. Of two sites it is on the one that is lowest at a charge of +2, by 1.16 eV in PBEsol. Its other charges were started only there, and on another site its levels may differ.", "VASP then ran HSE06 on four of the defect's structures and on the perfect cell, with the atoms held. Those are the states that were stable in r²SCAN or might become so, and the hybrid hasn't tested any other charge. The valence-band top is the perfect cell's highest level, moved by r²SCAN's step from its k-point to the true top, and the gap of 1.2 eV is HSE06's by our DFT code. These values leave out spin–orbit coupling, which narrows the ground state's gap by 0.51 eV.", "As the Fermi level rises through the gap, the defect's charge goes from +2 to +1, then 0. (+2/+1) is shallow: no deeper state of its electron was found, and a hydrogen-like model with a calculated band mass of 0.24 free-electron masses binds it by under 0.01 eV. (+1/0) is shallow: no deeper state of its electron was found, and a hydrogen-like model with a calculated band mass of 0.24 free-electron masses binds it by under 0.01 eV. No negative state was found to be stable in the gap.", "Counting from the valence-band top, the study from r²SCAN+rVV10's energies, in the same gap, has (+2/+1) shallow, under 0.01 eV from the conduction-band bottom by a hydrogen-like model; (+1/0) shallow, under 0.01 eV from the conduction-band bottom by a hydrogen-like model.", "At a charge of +2, its nearest Bi (at first 2.48 Å away) moves about 0.55 Å outwards.", "No run was made at a negative charge, since the search stops where PBEsol shows no level of the defect's own for more electrons, so such a state isn't ruled out."]}, "run_times": {"this_property": ["Our DFT code, r²SCAN single point, 2 runs (10 atoms): 7 s (36 k-points) and 11 s (243 k-points) on 4 vCPUs (AMD EPYC).", "Our DFT code, r²SCAN single point with band energies, 6 runs (10 atoms): from 6 s (36 k-points, bands at 8 k-points) to 10 s (147 k-points, bands at 4 k-points) on 4 vCPUs (AMD EPYC), summing to 48 s.", "Our DFT code, HSE06 single point with band energies (10 atoms, 98 k-points, bands at 1 k-point): 52 s on 16 vCPUs (AMD EPYC).", "Our DFT code, r²SCAN DFPT Γ-point phonons, permittivity and Born charges with their ground state (10 atoms, 128 k-points, 2,000-point k-mesh for the density and further k-points of its own for the field's response): 80 s on 16 vCPUs (AMD EPYC).", "pydefect, finite-size charge corrections, 10 runs: 3 to 6 s each on 4 vCPUs (AMD EPYC), summing to 44 s.", "Its runs, timed or not, include those on the perfect crystal, and the semilocal search for the defect's structures."]}}